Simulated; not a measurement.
{"formula": "Rb3NaRu2O8", "space_group": "P-3m1", "property": "a calculation that gave no result", "of": {"calculation": "magnetocrystalline anisotropy", "settings": {"functional": "r2SCAN", "self-consistent": false}}, "method": {"name": "magnetocrystalline anisotropy, for the crystal as relaxed in r²SCAN", "program": "dft"}, "notes": ["The remaining notes are on the crystal's structure and ground state.", "r²SCAN can choose the wrong magnetic order, or give one to a crystal that really has none."], "caution": "The crystal's structure or ground state is in some doubt; see the notes after the results.", "structure": {"cell": {"a": 6.053, "c": 7.913}, "sites": [["Rb", "1a", 0, 0, 0], ["Rb", "2d", "1/3", "2/3", 0.3469], ["Na", "1b", 0, 0, 0.5], ["Ru", "2d", "1/3", "2/3", 0.7821], ["O", "2d", "1/3", "2/3", 1.0025], ["O", "6i", 0.1771, 0.8229, 0.6935]], "relaxed_in": "r²SCAN", "starting_structure": "a calculated one from the Materials Project"}, "ground_state": {"method": "r²SCAN", "program": "dft", "energy_above_hull_meV_per_atom": 1, "magnetic_order": "antiferromagnetic"}, "notes_on_the_results": {"notes": ["The anisotropy is not settled, since second variation couldn't be solved, and self-consistent runs alone aren't made for an order of so low a symmetry. The finest k-mesh has 18 points, with a smearing of 0.05 eV.", "The remaining notes are on the crystal's structure and ground state.", "Without a U, the gap in r²SCAN of a compound with moments on an open d shell can be several times too narrow.", "The ground state leaves out spin–orbit coupling, which is strong on Ru, and can change or remove the moments, and with them the order and any gap."]}, "run_times": {"this_calculation": ["r²SCAN single point with force-theorem magnetic anisotropy, stopped by an error (28 atoms, 18 k-points, spin-polarised): 86 s on 16 vCPUs (AMD EPYC).", "r²SCAN single point (28 atoms, 18 k-points, spin-polarised): 26 s on 16 vCPUs (AMD EPYC).", "pymatgen, Ewald sums of magnetic dipoles: 1 s on 4 vCPUs (AMD EPYC).", "Together these used 30 vCPU-minutes."]}}